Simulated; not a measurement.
{"formula": "RbK2Na3Br6", "space_group": "C2/m", "property": "refractive index and optical absorption", "method": {"name": "r²SCAN+rVV10 by independent particles, moved to HSE06's gap, without excitons, local fields, phonons or spin–orbit coupling", "program": "dft", "known_error": "In our tests on 54 crystals with direct gaps over 1.2 eV, it missed the refractive index measured below the gap by 3% on average, while Abbe numbers were about a quarter too high, and absorption near the edge was often only half the measured."}, "notes": ["The onsets rest on HSE06's gap, which is too narrow in such halides, and leave out excitons, which lower a real edge and so take back part of that error. In our tests on five, that gap lay from 1.5 eV under the measured edge of absorption to 0.3 above it.", "The remaining notes are on the crystal's structure and ground state.", "The gap of a halide in r²SCAN+rVV10 is typically 25 to 35% too narrow, by our tests."], "caution": "Some of these results are doubtful; see the notes after them.", "values": {"refractive_index_at_long_wavelengths": 1.65, "electronic_permittivity": 2.73, "refractive_index_at_589_nm": 1.68, "birefringence_at_long_wavelengths": 0.005, "birefringence_at_589_nm": 0.005, "abbe_number": 37, "onset_of_direct_absorption_at_1_per_μm_eV": 5.49, "onset_above_band_gap_eV": 0.02, "onset_of_direct_absorption_at_10_per_μm_eV": 6.23, "direct_absorption_at_589_nm_per_μm": 0, "efficiency_of_an_ideal_solar_cell_0.5_μm_thick_by_direct_absorption_percent": 0.0}, "structure": {"cell": {"a": 19.425, "b": 4.398, "c": 8.944, "beta": 104.45}, "sites": [["Rb", "2a", 0, 0, 0], ["K", "4i", 0.333, 0, 0.6657], ["Na", "2c", 0, 0, 0.5], ["Na", "4i", 0.3335, 0, 0.1688], ["Br", "4i", 0.1613, 0, 0.5971], ["Br", "4i", 0.1757, 0, 0.0707], ["Br", "4i", 0.4939, 0, 0.2745]], "relaxed_in": "r²SCAN+rVV10", "starting_structure": "a calculated one from the Alexandria database"}, "ground_state": {"method": "r²SCAN+rVV10", "program": "dft", "energy_above_hull_meV_per_atom": 21, "magnetic_order": "none"}, "notes_on_the_results": {"notes": ["Every transition is moved up by 0.59 eV, which makes the least direct gap 5.47 eV, as in HSE06. That is also its band gap.", "The transition across r²SCAN+rVV10's least direct gap, at Γ, is allowed: its Kane energy 2|p|²/m is 8.57 eV, as a mean over polarisations. That is summed over the 3 transitions within about 0.03 eV of the lowest.", "The polarisations' onsets lie close together: their spread, from where one reaches 1 per μm to where all do, is 0.02 eV.", "Up to 12 eV, the mean ε₂, smoothed by 0.1 eV, has peaks of 4.7 at 8.1 eV and 4.6 at 10.9 eV.", "Spin–orbit coupling, which is left out, narrows the least direct gap by 0.18 eV, and may move the onsets by as much."]}, "run_times": {"this_property": ["HSE06 single point with band energies (12 atoms, 15 k-points, bands at 5 k-points): 10 s on 16 vCPUs (Intel Xeon).", "r²SCAN+rVV10 single point with independent-particle optics (12 atoms, 60 k-points, 30-point k-mesh for the optics, 113 bands, k·p interpolation between the k-points): 57 s on 4 vCPUs (Intel Xeon).", "r²SCAN+rVV10 single point with independent-particle optics (12 atoms, 60 k-points, 1 k-point for the optics, 36 empty bands): 60 s on 4 vCPUs (Intel Xeon).", "Together these used 10 vCPU-minutes."]}}